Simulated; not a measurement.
{"formula": "CsTmCdTe3", "space_group": "Cmcm", "property": "the f ion's valence, multiplet and levels, and the gap that they leave", "method": {"name": "the Hubbard-I limit, starting from the crystal as relaxed in r²SCAN+rVV10", "program": "Elk 10.2.4; Quantum ESPRESSO 7.5 for the free ion's tabulated level and orbital", "run_in": "PBEsol", "as_run": ["Hubbard-I limit, from all-electron PBEsol without spin in Elk, with Tm's 4f electrons held in its core. The model omits their mixing with the bands, and their crystal field. The count is changed on every Tm at once, so a dilute one's levels may differ."], "by_quantity": ["effective moment of the f ion: the free ion's multiplets, at 300 K", "position of the lowest empty 4f level, valence of the f ion: Hubbard-I limit"], "in_general": "All-electron PBEsol holds the f electrons in the core. Half an electron more or fewer gives the energy to gain or lose one. The free ion's multiplets are added, scaled to the lanthanides' measured spectra and ionisation energies (NIST). Mixing, crystal field and relaxation are left out. The loss energy is within 0.4 eV of EuO's and Ce₂O₃'s measured gaps, the gain energy 1 eV under Eu₂O₃'s (arXiv:1203.6771, cond-mat/0503667). Elk gives the crystal's levels, Quantum ESPRESSO the free ion's level and orbital, and TRIQS its multiplets. Our own scripts integrate the orbital's repulsion, add these up and choose the valence.", "caveats": ["PBEsol puts the filled bands too high.", "The f level, and any gap that it sets, moves by about 0.3 eV with the size of the sphere in which the f electrons are held.", "Our PAW files hold the 4f electrons of Tm in the core, as those of a trivalent ion, so its 4f moments and levels are left out unless a method treats that shell by name."]}, "notes": ["Hubbard-I limit, from all-electron PBEsol without spin in Elk, with Tm's 4f electrons held in its core. The model omits their mixing with the bands, and their crystal field. The count is changed on every Tm at once, so a dilute one's levels may differ."], "values": {"f_ion's_valence_in_the_Hubbard-I_limit": 3, "energy_to_lift_an_f_electron_into_the_empty_bands_in_the_Hubbard-I_limit_in_eV": 6.4, "energy_to_bring_an_electron_from_the_filled_bands_into_the_f_shell_in_the_Hubbard-I_limit_in_eV": 2.0, "gap_in_the_Hubbard-I_limit_where_it_is_zero_or_a_4f_level_sets_it_in_eV": null, "PBEsol_gap_of_the_bands_other_than_f_at_the_valence_in_the_Hubbard-I_limit_in_eV": 1.4, "free_f_ion's_effective_moment_at_300_K_in_μB": 7.6}, "structure": {"cell": {"a": 4.453, "b": 16.736, "c": 11.683}, "sites": [["Cs", "4c", 0, 0.2509, 0.25], ["Tm", "4a", 0, 0, 0], ["Cd", "4c", 0, 0.5418, 0.25], ["Te", "4c", 0, 0.9363, 0.25], ["Te", "8f", 0, 0.3766, 0.5427]], "relaxed_in": "r²SCAN+rVV10", "starting_structure": "a measured one from the Crystallography Open Database"}, "notes_on_the_results": {"notes": ["Tm is trivalent here, with twelve 4f electrons. For each Tm, it would cost 6.4 eV to lift one into the empty bands and 2.0 eV to bring one in from the filled bands.", "With trivalent Tm, the other bands have a gap of 1.4 eV, which PBEsol usually makes 1 to 2 eV too small. PBEsol puts the filled bands too high. With Eu³⁺ filling the cells of 15 hosts, the cost of gaining an electron came out 0.2 to 2 eV under the peak of its charge-transfer absorption in them (Dorenbos, J. Mater. Chem. C 11, 8129, 2023), and least so beside Ti, V or S. The 4f levels lie outside that gap, though they may lie just inside the true one.", "Before rounding, the two costs add up to 8.4 eV. Of that, 1.4 eV is the bands' gap, and −0.9 eV comes from Hund's rules and spin–orbit coupling. The other 8.0 eV is mostly the screened repulsion U between evenly spread 4f electrons, and partly the Fermi level's shift as the other bands fill or empty.", "The free ion's ground multiplet is ³H6, with g = 1.17 and a saturated moment of 7.0 μB, and the next lies 639 meV higher. Its effective moment at 300 K is 7.6 μB.", "Leaving the ion in an excited multiplet gives further strong peaks, which cost up to 5.5 eV more in photoemission."]}, "run_times": {"this_calculation": ["Elk, PBEsol all-electron ground state with f electrons in the core, 3 runs (12 atoms): 4.1 to 5.0 min each on 16 vCPUs (Intel Xeon), summing to 14 min."]}}